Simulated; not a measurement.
{"material": "amorphous Zr₀.₈Ge₀.₂O₂ on 4H-SiC", "family": "amorphous insulators on GaN and silicon carbide", "design": {"channel": "4H-SiC", "host": "Zr", "guest": "Ge", "share": 0.2, "nitrogen": 0}, "what": "one periodic stack of amorphous Zr₀.₈Ge₀.₂O₂ and 4H-SiC(0001), with two interfaces", "formula": "Zr24C120Ge6H24O72Si120", "method": "Quenched from the melt with the learned potential PET-MAD, and partly relaxed in r²SCAN with the channel's inner planes held. The barriers use this stack's line-up, HSE06 edges for the channel, and dielectric-dependent PBE0 edges for the vibrating glass. The channel is two mirrored halves, whose backs are capped with hydrogen and face each other across a gap.", "check_against_measurements": {"summary": "Barriers for holes were compared with 18 photoemission values from three groups, mostly of simple oxides on GaN. A change of insulator within one group's values was 0.63 eV off, against 1.03 eV for predicting no change, but among the metal oxides alone it was hardly better than predicting no change. Barriers for electrons failed the same check (1.6 eV off, no better than no change), and oxynitrides, the interface's own dipole and the other properties are unchecked.", "properties": {"barrier for holes": {"bar": "missed, with an error in a change of 0.63 eV, where 0.5 was allowed and predicting no change gives 1.03", "least_change_taken_as_resolved": "0.65 eV"}}, "failed": {"barrier for electrons": "an error in a change of 1.63 eV, against a bar of 0.50 and 1.60 for predicting no change"}}, "known_limit": "Against 12 measured cases on GaN and SiC, ten of this method's conduction edges were within about 0.8 eV, as often high as low. MgO's was about 3 eV too low, and that of an oxide of Al and Ti 1.5 eV too high. So a change in the barrier for electrons between insulators was no better than predicting none.", "caveats": ["By our own rule, a cell is partly crystallised if its cations' strongest Bragg peak is over half a perfect crystal's. Glassy ones have 0.15 to 0.4 of it, and some lie between.", "The hybrid's gaps of these glasses can miss those of real films by about 2 eV either way. Silica's is 9.9 eV against a measured 8.9 (Afanas'ev and Stesmans, 2000), and MgO's barriers on GaN are 2.3 eV for holes and 0.1 for electrons, against a measured 1.2 and 2.8 (Supardan and colleagues, 2019)."], "quench_ps": 13.8, "partly_crystallised": false, "strongest_bragg_peak_of_the_cations": 0.288, "barriers_ev": {"electrons": 1.177, "holes": 1.53}, "r2scan_gap_at_one_k_point_ev": 0.007, "largest_force_left_ev_angstrom": 0.167, "structure_from_learned_potential": {"lattice_angstrom": [[9.228, 5.328, 0.0], [-9.228, 5.328, 0.0], [0.0, 0.0, 44.085]], "sites_fractional": [["Si", 0.0052, 0.5009, 0.6198], ["Si", 0.1692, 0.834, 0.6222], ["Si", 0.0036, 0.0026, 0.6241], ["Si", 0.1664, 0.3358, 0.6235], ["Si", 0.3351, 0.6662, 0.6205], ["Si", 0.3382, 0.1736, 0.6239], ["Si", 0.5037, 0.5056, 0.6222], ["Si", 0.6661, 0.8358, 0.6217], ["Si", 0.5024, 0.0045, 0.6218], ["Si", 0.6685, 0.3398, 0.6226], ["Si", 0.8337, 0.6759, 0.6196], ["Si", 0.8374, 0.1719, 0.6235], ["C", 0.1695, 0.6688, 0.6063], ["C", 0.3348, 0.0045, 0.6081], ["C", 0.1694, 0.1696, 0.609], ["C", 0.335, 0.5, 0.6075], ["C", 0.501, 0.8368, 0.6068], ["C", 0.5026, 0.3381, 0.6076], ["C", 0.6658, 0.6703, 0.6061], ["C", 0.8358, 0.0029, 0.6087], ["C", 0.6693, 0.1718, 0.6085], ["C", 0.8363, 0.5049, 0.6075], ["C", 0.0047, 0.8384, 0.6073], ["C", 0.0018, 0.3341, 0.6064], ["Si", 0.1672, 0.6671, 0.5643], ["Si", 0.3333, 0.0011, 0.5653], ["Si", 0.1671, 0.1671, 0.5658], ["Si", 0.3333, 0.4994, 0.5649], ["Si", 0.5002, 0.834, 0.5645], ["Si", 0.5002, 0.3339, 0.565], ["Si", 0.666, 0.6671, 0.5642], ["Si", 0.8341, 0.0007, 0.5656], ["Si", 0.6672, 0.1677, 0.5653], ["Si", 0.8335, 0.5004, 0.5647], ["Si", 0.0013, 0.8348, 0.5648], ["Si", 0.0004, 0.3329, 0.5645], ["C", 0.1667, 0.5, 0.5504], ["C", 0.3333, 0.8333, 0.5504], ["C", 0.1667, 1.0, 0.5504], ["C", 0.3333, 0.3333, 0.5504], ["C", 0.5, 0.6667, 0.5504], ["C", 0.5, 0.1667, 0.5504], ["C", 0.6667, 0.5, 0.5504], ["C", 0.8333, 0.8333, 0.5504], ["C", 0.6667, 1.0, 0.5504], ["C", 0.8333, 0.3333, 0.5504], ["C", 0.0, 0.6667, 0.5504], ["C", 0.0, 0.1667, 0.5504], ["Si", 0.1667, 0.5, 0.5074], ["Si", 0.3333, 0.8333, 0.5074], ["Si", 0.1667, 1.0, 0.5074], ["Si", 0.3333, 0.3333, 0.5074], ["Si", 0.5, 0.6667, 0.5074], ["Si", 0.5, 0.1667, 0.5074], ["Si", 0.6667, 0.5, 0.5074], ["Si", 0.8333, 0.8333, 0.5074], ["Si", 0.6667, 1.0, 0.5074], ["Si", 0.8333, 0.3333, 0.5074], ["Si", 0.0, 0.6667, 0.5074], ["Si", 0.0, 0.1667, 0.5074], ["C", 0.1667, 0.6667, 0.4931], ["C", 0.3333, 0.0, 0.4931], ["C", 0.1667, 0.1667, 0.4931], ["C", 0.3333, 0.5, 0.4931], ["C", 0.5, 0.8333, 0.4931], ["C", 0.5, 0.3333, 0.4931], ["C", 0.6667, 0.6667, 0.4931], ["C", 0.8333, 0.0, 0.4931], ["C", 0.6667, 0.1667, 0.4931], ["C", 0.8333, 0.5, 0.4931], ["C", 0.0, 0.8333, 0.4931], ["C", 0.0, 0.3333, 0.4931], ["Si", 0.1667, 0.6667, 0.4503], ["Si", 0.3333, 0.0, 0.4503], ["Si", 0.1667, 0.1667, 0.4503], ["Si", 0.3333, 0.5, 0.4503], ["Si", 0.5, 0.8333, 0.4503], ["Si", 0.5, 0.3333, 0.4503], ["Si", 0.6667, 0.6667, 0.4503], ["Si", 0.8333, 0.0, 0.4503], ["Si", 0.6667, 0.1667, 0.4503], ["Si", 0.8333, 0.5, 0.4503], ["Si", 0.0, 0.8333, 0.4503], ["Si", 0.0, 0.3333, 0.4503], ["C", 1.0, 0.5, 0.4361], ["C", 0.1667, 0.8333, 0.4361], ["C", 0.0, 0.0, 0.4361], ["C", 0.1667, 0.3333, 0.4361], ["C", 0.3333, 0.6667, 0.4361], ["C", 0.3333, 0.1667, 0.4361], ["C", 0.5, 0.5, 0.4361], ["C", 0.6667, 0.8333, 0.4361], ["C", 0.5, 1.0, 0.4361], ["C", 0.6667, 0.3333, 0.4361], ["C", 0.8333, 0.6667, 0.4361], ["C", 0.8333, 0.1667, 0.4361], ["Si", 1.0, 0.5, 0.3932], ["Si", 0.1667, 0.8333, 0.3932], ["Si", 0.0, 0.0, 0.3932], ["Si", 0.1667, 0.3333, 0.3932], ["Si", 0.3333, 0.6667, 0.3932], ["Si", 0.3333, 0.1667, 0.3932], ["Si", 0.5, 0.5, 0.3932], ["Si", 0.6667, 0.8333, 0.3932], ["Si", 0.5, 1.0, 0.3932], ["Si", 0.6667, 0.3333, 0.3932], ["Si", 0.8333, 0.6667, 0.3932], ["Si", 0.8333, 0.1667, 0.3932], ["C", 0.1667, 0.6667, 0.3789], ["C", 0.3333, 0.0, 0.3789], ["C", 0.1667, 0.1667, 0.3789], ["C", 0.3333, 0.5, 0.3789], ["C", 0.5, 0.8333, 0.3789], ["C", 0.5, 0.3333, 0.3789], ["C", 0.6667, 0.6667, 0.3789], ["C", 0.8333, 0.0, 0.3789], ["C", 0.6667, 0.1667, 0.3789], ["C", 0.8333, 0.5, 0.3789], ["C", 0.0, 0.8333, 0.3789], ["C", 0.0, 0.3333, 0.3789], ["H", 0.1667, 0.6667, 0.3546], ["H", 0.3333, 0.0, 0.3546], ["H", 0.1667, 0.1667, 0.3546], ["H", 0.3333, 0.5, 0.3546], ["H", 0.5, 0.8333, 0.3546], ["H", 0.5, 0.3333, 0.3546], ["H", 0.6667, 0.6667, 0.3546], ["H", 0.8333, 0.0, 0.3546], ["H", 0.6667, 0.1667, 0.3546], ["H", 0.8333, 0.5, 0.3546], ["H", 0.0, 0.8333, 0.3546], ["H", 0.0, 0.3333, 0.3546], ["Si", 0.9973, 0.4996, 0.0002], ["Si", 0.1691, 0.8353, 0.9998], ["Si", 0.9998, 0.0001, 0.0002], ["Si", 0.1676, 0.3422, 0.997], ["Si", 0.3387, 0.6712, 0.0005], ["Si", 0.3311, 0.1671, 0.9991], ["Si", 0.5041, 0.5017, 0.9992], ["Si", 0.6681, 0.8318, 0.0018], ["Si", 0.5013, 0.0038, 0.0009], ["Si", 0.6666, 0.3318, 0.9988], ["Si", 0.834, 0.6675, 0.9999], ["Si", 0.831, 0.1623, 0.9987], ["C", 0.168, 0.6675, 0.0141], ["C", 0.3332, 0.0018, 0.0146], ["C", 0.1662, 0.1722, 0.0129], ["C", 0.3357, 0.5018, 0.0133], ["C", 0.5026, 0.8371, 0.0151], ["C", 0.4997, 0.3327, 0.0134], ["C", 0.6676, 0.6655, 0.0151], ["C", 0.8345, 0.0001, 0.015], ["C", 0.6686, 0.1679, 0.0144], ["C", 0.8311, 0.4995, 0.0144], ["C", 0.0019, 0.8342, 0.0144], ["C", 0.9986, 0.3323, 0.013], ["Si", 0.1668, 0.6669, 0.0568], ["Si", 0.3331, 0.0004, 0.057], ["Si", 0.1666, 0.1684, 0.0562], ["Si", 0.3334, 0.4997, 0.0565], ["Si", 0.5003, 0.8341, 0.0574], ["Si", 0.5, 0.3332, 0.0564], ["Si", 0.6669, 0.666, 0.0573], ["Si", 0.8338, 0.0004, 0.0572], ["Si", 0.6673, 0.1671, 0.0569], ["Si", 0.8325, 0.4997, 0.0568], ["Si", 0.0003, 0.8334, 0.0569], ["Si", 0.9998, 0.3327, 0.0563], ["C", 0.1667, 0.5, 0.0713], ["C", 0.3333, 0.8333, 0.0713], ["C", 0.1667, 1.0, 0.0713], ["C", 0.3333, 0.3333, 0.0713], ["C", 0.5, 0.6667, 0.0713], ["C", 0.5, 0.1667, 0.0713], ["C", 0.6667, 0.5, 0.0713], ["C", 0.8333, 0.8333, 0.0713], ["C", 0.6667, 1.0, 0.0713], ["C", 0.8333, 0.3333, 0.0713], ["C", 0.0, 0.6667, 0.0713], ["C", 0.0, 0.1667, 0.0713], ["Si", 0.1667, 0.5, 0.1142], ["Si", 0.3333, 0.8333, 0.1142], ["Si", 0.1667, 1.0, 0.1142], ["Si", 0.3333, 0.3333, 0.1142], ["Si", 0.5, 0.6667, 0.1142], ["Si", 0.5, 0.1667, 0.1142], ["Si", 0.6667, 0.5, 0.1142], ["Si", 0.8333, 0.8333, 0.1142], ["Si", 0.6667, 1.0, 0.1142], ["Si", 0.8333, 0.3333, 0.1142], ["Si", 0.0, 0.6667, 0.1142], ["Si", 0.0, 0.1667, 0.1142], ["C", 0.1667, 0.6667, 0.1285], ["C", 0.3333, 0.0, 0.1285], ["C", 0.1667, 0.1667, 0.1285], ["C", 0.3333, 0.5, 0.1285], ["C", 0.5, 0.8333, 0.1285], ["C", 0.5, 0.3333, 0.1285], ["C", 0.6667, 0.6667, 0.1285], ["C", 0.8333, 0.0, 0.1285], ["C", 0.6667, 0.1667, 0.1285], ["C", 0.8333, 0.5, 0.1285], ["C", 0.0, 0.8333, 0.1285], ["C", 0.0, 0.3333, 0.1285], ["Si", 0.1667, 0.6667, 0.1714], ["Si", 0.3333, 0.0, 0.1714], ["Si", 0.1667, 0.1667, 0.1714], ["Si", 0.3333, 0.5, 0.1714], ["Si", 0.5, 0.8333, 0.1714], ["Si", 0.5, 0.3333, 0.1714], ["Si", 0.6667, 0.6667, 0.1714], ["Si", 0.8333, 0.0, 0.1714], ["Si", 0.6667, 0.1667, 0.1714], ["Si", 0.8333, 0.5, 0.1714], ["Si", 0.0, 0.8333, 0.1714], ["Si", 0.0, 0.3333, 0.1714], ["C", 1.0, 0.5, 0.1855], ["C", 0.1667, 0.8333, 0.1855], ["C", 0.0, 0.0, 0.1855], ["C", 0.1667, 0.3333, 0.1855], ["C", 0.3333, 0.6667, 0.1855], ["C", 0.3333, 0.1667, 0.1855], ["C", 0.5, 0.5, 0.1855], ["C", 0.6667, 0.8333, 0.1855], ["C", 0.5, 1.0, 0.1855], ["C", 0.6667, 0.3333, 0.1855], ["C", 0.8333, 0.6667, 0.1855], ["C", 0.8333, 0.1667, 0.1855], ["Si", 1.0, 0.5, 0.2285], ["Si", 0.1667, 0.8333, 0.2285], ["Si", 0.0, 0.0, 0.2285], ["Si", 0.1667, 0.3333, 0.2285], ["Si", 0.3333, 0.6667, 0.2285], ["Si", 0.3333, 0.1667, 0.2285], ["Si", 0.5, 0.5, 0.2285], ["Si", 0.6667, 0.8333, 0.2285], ["Si", 0.5, 1.0, 0.2285], ["Si", 0.6667, 0.3333, 0.2285], ["Si", 0.8333, 0.6667, 0.2285], ["Si", 0.8333, 0.1667, 0.2285], ["C", 0.1667, 0.6667, 0.2428], ["C", 0.3333, 0.0, 0.2428], ["C", 0.1667, 0.1667, 0.2428], ["C", 0.3333, 0.5, 0.2428], ["C", 0.5, 0.8333, 0.2428], ["C", 0.5, 0.3333, 0.2428], ["C", 0.6667, 0.6667, 0.2428], ["C", 0.8333, 0.0, 0.2428], ["C", 0.6667, 0.1667, 0.2428], ["C", 0.8333, 0.5, 0.2428], ["C", 0.0, 0.8333, 0.2428], ["C", 0.0, 0.3333, 0.2428], ["H", 0.1667, 0.6667, 0.267], ["H", 0.3333, 0.0, 0.267], ["H", 0.1667, 0.1667, 0.267], ["H", 0.3333, 0.5, 0.267], ["H", 0.5, 0.8333, 0.267], ["H", 0.5, 0.3333, 0.267], ["H", 0.6667, 0.6667, 0.267], ["H", 0.8333, 0.0, 0.267], ["H", 0.6667, 0.1667, 0.267], ["H", 0.8333, 0.5, 0.267], ["H", 0.0, 0.8333, 0.267], ["H", 0.0, 0.3333, 0.267], ["O", 0.0063, 0.4978, 0.6569], ["O", 0.094, 0.9528, 0.7381], ["O", 0.5908, 0.9547, 0.915], ["Zr", 0.2187, 0.8589, 0.8747], ["Zr", 0.6072, 0.6958, 0.6944], ["Zr", 0.9776, 0.983, 0.7061], ["O", 0.5221, 0.9888, 0.783], ["O", 0.473, 0.4622, 0.8098], ["O", 0.954, 0.0489, 0.9092], ["O", 0.0119, 0.0038, 0.8509], ["O", 0.3459, 0.0056, 0.9148], ["O", 0.6979, 0.5305, 0.7068], ["O", 0.0594, 0.6369, 0.8616], ["O", 0.7204, 0.2485, 0.8944], ["O", 0.863, 0.3971, 0.7092], ["O", 0.8984, 0.7405, 0.8158], ["Zr", 0.4154, 0.8298, 0.7547], ["Zr", 0.0554, 0.1858, 0.8746], ["O", 0.9909, 0.5029, 0.9638], ["O", 0.3565, 0.687, 0.964], ["O", 0.4903, 0.7939, 0.7134], ["Zr", 0.3964, 0.2787, 0.8672], ["O", 0.8428, 0.6687, 0.963], ["Zr", 0.4486, 0.3243, 0.7718], ["O", 0.6535, 0.7457, 0.904], ["Ge", 0.7778, 0.1049, 0.8251], ["Zr", 0.8774, 0.5573, 0.6798], ["O", 0.2713, 0.3614, 0.7685], ["Zr", 0.3523, 0.8272, 0.6815], ["O", 0.0699, 0.8406, 0.9072], ["Zr", 0.0014, 0.3263, 0.691], ["O", 0.3612, 0.1968, 0.6607], ["O", 0.1759, 0.6364, 0.9222], ["O", 0.1703, 0.3655, 0.9595], ["Zr", 0.2925, 0.4883, 0.8144], ["O", 0.7817, 0.828, 0.716], ["Zr", 0.9857, 0.6519, 0.9357], ["O", 0.3726, 0.0892, 0.854], ["O", 0.2272, 0.1837, 0.8976], ["Zr", 0.6789, 0.5567, 0.8244], ["O", 0.8422, 0.0045, 0.8048], ["O", 0.672, 0.3628, 0.6598], ["Ge", 0.1933, 0.4787, 0.9273], ["O", 0.9832, 0.6513, 0.7689], ["O", 0.5133, 0.5152, 0.6595], ["Zr", 0.8123, 0.4977, 0.745], ["Ge", 0.7373, 0.2882, 0.8049], ["O", 0.0098, 0.9965, 0.6607], ["O", 0.237, 0.8256, 0.7769], ["Zr", 0.378, 0.8391, 0.9328], ["O", 0.443, 0.4986, 0.718], ["O", 0.6606, 0.3165, 0.9621], ["O", 0.4948, 0.9973, 0.6588], ["O", 0.8093, 0.3377, 0.7692], ["Zr", 0.0587, 0.6573, 0.8142], ["O", 0.2077, 0.8564, 0.8297], ["O", 0.5563, 0.254, 0.8078], ["O", 0.3701, 0.6334, 0.7689], ["O", 0.365, 0.8033, 0.8845], ["O", 0.8168, 0.1367, 0.962], ["O", 0.1542, 0.3404, 0.6597], ["O", 0.9906, 0.1654, 0.7152], ["O", 0.8496, 0.1881, 0.6596], ["Zr", 0.3773, 0.0261, 0.8072], ["Zr", 0.9019, 0.4166, 0.8766], ["O", 0.2781, 0.8465, 0.7228], ["O", 0.1726, 0.8382, 0.9623], ["O", 0.3006, 0.1272, 0.7861], ["Ge", 0.3, 0.4899, 0.7401], ["O", 0.5193, 0.5086, 0.9624], ["O", 0.6395, 0.9824, 0.8487], ["O", 0.3354, 0.665, 0.6573], ["Ge", 0.1113, 0.8018, 0.744], ["Zr", 0.7715, 0.9691, 0.9335], ["O", 0.915, 0.2322, 0.851], ["O", 0.8222, 0.4513, 0.8303], ["O", 0.5014, 0.3189, 0.9102], ["O", 0.1664, 0.4893, 0.7189], ["O", 0.1191, 0.5129, 0.809], ["Zr", 0.5552, 0.536, 0.9187], ["O", 0.8286, 0.6872, 0.6561], ["O", 0.6736, 0.8241, 0.9654], ["O", 0.9854, 0.6854, 0.7145], ["Zr", 0.5721, 0.186, 0.9262], ["O", 0.6525, 0.8227, 0.6582], ["O", 0.9985, 0.9951, 0.9632], ["Zr", 0.158, 0.0331, 0.9316], ["O", 0.3158, 0.1554, 0.9624], ["O", 0.1788, 0.8211, 0.6588], ["Ge", 0.8736, 0.8851, 0.8276], ["O", 0.496, 0.0082, 0.9639], ["O", 0.4054, 0.6544, 0.8398], ["Zr", 0.505, 0.3513, 0.6902], ["O", 0.8494, 0.5276, 0.9048], ["O", 0.3616, 0.5152, 0.9106], ["O", 0.6962, 0.7541, 0.8403], ["O", 0.6731, 0.5011, 0.7762], ["O", 0.241, 0.3231, 0.8475], ["Zr", 0.5477, 0.7948, 0.8694], ["O", 0.5804, 0.4794, 0.8652], ["O", 0.4917, 0.2685, 0.7311], ["O", 0.0576, 0.3699, 0.8996]]}, "structure_after_r2scan": {"lattice_angstrom": [[9.228, 5.328, 0.0], [-9.228, 5.328, 0.0], [0.0, 0.0, 44.085]], "sites_fractional": [["Si", 0.0047, 0.4997, 0.6203], ["Si", 0.1692, 0.8334, 0.6223], ["Si", 0.003, 0.0011, 0.6241], ["Si", 0.1659, 0.3347, 0.6238], ["Si", 0.3349, 0.6657, 0.6208], ["Si", 0.3371, 0.1718, 0.6236], ["Si", 0.5035, 0.504, 0.622], ["Si", 0.666, 0.8343, 0.6219], ["Si", 0.5017, 0.0027, 0.6221], ["Si", 0.6671, 0.3373, 0.6224], ["Si", 0.8337, 0.6743, 0.6202], ["Si", 0.8363, 0.1699, 0.6234], ["C", 0.1682, 0.6668, 0.6066], ["C", 0.3336, 0.0025, 0.608], ["C", 0.1675, 0.1675, 0.6089], ["C", 0.3336, 0.4983, 0.6078], ["C", 0.4999, 0.835, 0.6069], ["C", 0.5009, 0.3356, 0.6074], ["C", 0.6656, 0.6685, 0.6062], ["C", 0.8343, 0.0006, 0.6086], ["C", 0.6674, 0.1691, 0.6084], ["C", 0.8351, 0.5026, 0.6077], ["C", 0.0035, 0.8361, 0.6074], ["C", 0.0002, 0.3322, 0.6066], ["Si", 0.1674, 0.6672, 0.5644], ["Si", 0.3336, 0.0011, 0.5652], ["Si", 0.1672, 0.1672, 0.5657], ["Si", 0.3335, 0.4995, 0.565], ["Si", 0.5005, 0.8341, 0.5646], ["Si", 0.5004, 0.334, 0.5649], ["Si", 0.6665, 0.6673, 0.5643], ["Si", 0.8342, 0.0007, 0.5655], ["Si", 0.6673, 0.1675, 0.5653], ["Si", 0.8338, 0.5006, 0.5648], ["Si", 0.0015, 0.8349, 0.5649], ["Si", 0.0007, 0.3332, 0.5646], ["C", 0.1667, 0.5, 0.5504], ["C", 0.3333, 0.8333, 0.5504], ["C", 0.1667, 1.0, 0.5504], ["C", 0.3333, 0.3333, 0.5504], ["C", 0.5, 0.6667, 0.5504], ["C", 0.5, 0.1667, 0.5504], ["C", 0.6667, 0.5, 0.5504], ["C", 0.8333, 0.8333, 0.5504], ["C", 0.6667, 1.0, 0.5504], ["C", 0.8333, 0.3333, 0.5504], ["C", 0.0, 0.6667, 0.5504], ["C", 0.0, 0.1667, 0.5504], ["Si", 0.1667, 0.5, 0.5074], ["Si", 0.3333, 0.8333, 0.5074], ["Si", 0.1667, 1.0, 0.5074], ["Si", 0.3333, 0.3333, 0.5074], ["Si", 0.5, 0.6667, 0.5074], ["Si", 0.5, 0.1667, 0.5074], ["Si", 0.6667, 0.5, 0.5074], ["Si", 0.8333, 0.8333, 0.5074], ["Si", 0.6667, 1.0, 0.5074], ["Si", 0.8333, 0.3333, 0.5074], ["Si", 0.0, 0.6667, 0.5074], ["Si", 0.0, 0.1667, 0.5074], ["C", 0.1667, 0.6667, 0.4931], ["C", 0.3333, 0.0, 0.4931], ["C", 0.1667, 0.1667, 0.4931], ["C", 0.3333, 0.5, 0.4931], ["C", 0.5, 0.8333, 0.4931], ["C", 0.5, 0.3333, 0.4931], ["C", 0.6667, 0.6667, 0.4931], ["C", 0.8333, 0.0, 0.4931], ["C", 0.6667, 0.1667, 0.4931], ["C", 0.8333, 0.5, 0.4931], ["C", 0.0, 0.8333, 0.4931], ["C", 0.0, 0.3333, 0.4931], ["Si", 0.1667, 0.6667, 0.4503], ["Si", 0.3333, 0.0, 0.4503], ["Si", 0.1667, 0.1667, 0.4503], ["Si", 0.3333, 0.5, 0.4503], ["Si", 0.5, 0.8333, 0.4503], ["Si", 0.5, 0.3333, 0.4503], ["Si", 0.6667, 0.6667, 0.4503], ["Si", 0.8333, 0.0, 0.4503], ["Si", 0.6667, 0.1667, 0.4503], ["Si", 0.8333, 0.5, 0.4503], ["Si", 0.0, 0.8333, 0.4503], ["Si", 0.0, 0.3333, 0.4503], ["C", 1.0, 0.5, 0.4361], ["C", 0.1667, 0.8333, 0.4361], ["C", 0.0, 0.0, 0.4361], ["C", 0.1667, 0.3333, 0.4361], ["C", 0.3333, 0.6667, 0.4361], ["C", 0.3333, 0.1667, 0.4361], ["C", 0.5, 0.5, 0.4361], ["C", 0.6667, 0.8333, 0.4361], ["C", 0.5, 1.0, 0.4361], ["C", 0.6667, 0.3333, 0.4361], ["C", 0.8333, 0.6667, 0.4361], ["C", 0.8333, 0.1667, 0.4361], ["Si", 1.0, 0.5, 0.3932], ["Si", 0.1667, 0.8333, 0.3932], ["Si", 0.0, 0.0, 0.3932], ["Si", 0.1667, 0.3333, 0.3932], ["Si", 0.3333, 0.6667, 0.3932], ["Si", 0.3333, 0.1667, 0.3932], ["Si", 0.5, 0.5, 0.3932], ["Si", 0.6667, 0.8333, 0.3932], ["Si", 0.5, 1.0, 0.3932], ["Si", 0.6667, 0.3333, 0.3932], ["Si", 0.8333, 0.6667, 0.3932], ["Si", 0.8333, 0.1667, 0.3932], ["C", 0.1667, 0.6667, 0.3789], ["C", 0.3333, 0.0, 0.3789], ["C", 0.1667, 0.1667, 0.3789], ["C", 0.3333, 0.5, 0.3789], ["C", 0.5, 0.8333, 0.3789], ["C", 0.5, 0.3333, 0.3789], ["C", 0.6667, 0.6667, 0.3789], ["C", 0.8333, 0.0, 0.3789], ["C", 0.6667, 0.1667, 0.3789], ["C", 0.8333, 0.5, 0.3789], ["C", 0.0, 0.8333, 0.3789], ["C", 0.0, 0.3333, 0.3789], ["H", 0.1667, 0.6667, 0.3546], ["H", 0.3333, 0.0, 0.3546], ["H", 0.1667, 0.1667, 0.3546], ["H", 0.3333, 0.5, 0.3546], ["H", 0.5, 0.8333, 0.3546], ["H", 0.5, 0.3333, 0.3546], ["H", 0.6667, 0.6667, 0.3546], ["H", 0.8333, 0.0, 0.3546], ["H", 0.6667, 0.1667, 0.3546], ["H", 0.8333, 0.5, 0.3546], ["H", 0.0, 0.8333, 0.3546], ["H", 0.0, 0.3333, 0.3546], ["Si", 0.9978, 0.4973, 0.0003], ["Si", 0.1645, 0.8323, 0.9998], ["Si", 0.9985, 0.9975, 0.9998], ["Si", 0.166, 0.3393, 0.9971], ["Si", 0.335, 0.6674, 0.0004], ["Si", 0.3294, 0.1633, 0.9981], ["Si", 0.5014, 0.4991, 0.999], ["Si", 0.6647, 0.8298, 0.0015], ["Si", 0.4985, 0.0003, 0.0011], ["Si", 0.6646, 0.3287, 0.9983], ["Si", 0.8311, 0.665, 1.0], ["Si", 0.8316, 0.162, 0.9991], ["C", 0.1655, 0.6649, 0.0142], ["C", 0.33, 0.9984, 0.0145], ["C", 0.1646, 0.1689, 0.0125], ["C", 0.333, 0.4987, 0.0135], ["C", 0.4989, 0.8332, 0.0151], ["C", 0.497, 0.3292, 0.0131], ["C", 0.6648, 0.6631, 0.0149], ["C", 0.8322, 0.9969, 0.0149], ["C", 0.6664, 0.1648, 0.0144], ["C", 0.8294, 0.4962, 0.014], ["C", 0.9978, 0.831, 0.0147], ["C", 0.9976, 0.3301, 0.0136], ["Si", 0.1669, 0.6671, 0.0568], ["Si", 0.3329, 0.0002, 0.0569], ["Si", 0.1669, 0.1681, 0.056], ["Si", 0.3335, 0.4997, 0.0564], ["Si", 0.5001, 0.8337, 0.0573], ["Si", 0.4997, 0.3327, 0.0562], ["Si", 0.6668, 0.6662, 0.0571], ["Si", 0.8338, 0.0001, 0.0571], ["Si", 0.6674, 0.1671, 0.0568], ["Si", 0.8326, 0.4994, 0.0566], ["Si", 0.9999, 0.8333, 0.057], ["Si", 0.0001, 0.3328, 0.0565], ["C", 0.1667, 0.5, 0.0713], ["C", 0.3333, 0.8333, 0.0713], ["C", 0.1667, 1.0, 0.0713], ["C", 0.3333, 0.3333, 0.0713], ["C", 0.5, 0.6667, 0.0713], ["C", 0.5, 0.1667, 0.0713], ["C", 0.6667, 0.5, 0.0713], ["C", 0.8333, 0.8333, 0.0713], ["C", 0.6667, 1.0, 0.0713], ["C", 0.8333, 0.3333, 0.0713], ["C", 0.0, 0.6667, 0.0713], ["C", 0.0, 0.1667, 0.0713], ["Si", 0.1667, 0.5, 0.1142], ["Si", 0.3333, 0.8333, 0.1142], ["Si", 0.1667, 1.0, 0.1142], ["Si", 0.3333, 0.3333, 0.1142], ["Si", 0.5, 0.6667, 0.1142], ["Si", 0.5, 0.1667, 0.1142], ["Si", 0.6667, 0.5, 0.1142], ["Si", 0.8333, 0.8333, 0.1142], ["Si", 0.6667, 1.0, 0.1142], ["Si", 0.8333, 0.3333, 0.1142], ["Si", 0.0, 0.6667, 0.1142], ["Si", 0.0, 0.1667, 0.1142], ["C", 0.1667, 0.6667, 0.1285], ["C", 0.3333, 0.0, 0.1285], ["C", 0.1667, 0.1667, 0.1285], ["C", 0.3333, 0.5, 0.1285], ["C", 0.5, 0.8333, 0.1285], ["C", 0.5, 0.3333, 0.1285], ["C", 0.6667, 0.6667, 0.1285], ["C", 0.8333, 0.0, 0.1285], ["C", 0.6667, 0.1667, 0.1285], ["C", 0.8333, 0.5, 0.1285], ["C", 0.0, 0.8333, 0.1285], ["C", 0.0, 0.3333, 0.1285], ["Si", 0.1667, 0.6667, 0.1714], ["Si", 0.3333, 0.0, 0.1714], ["Si", 0.1667, 0.1667, 0.1714], ["Si", 0.3333, 0.5, 0.1714], ["Si", 0.5, 0.8333, 0.1714], ["Si", 0.5, 0.3333, 0.1714], ["Si", 0.6667, 0.6667, 0.1714], ["Si", 0.8333, 0.0, 0.1714], ["Si", 0.6667, 0.1667, 0.1714], ["Si", 0.8333, 0.5, 0.1714], ["Si", 0.0, 0.8333, 0.1714], ["Si", 0.0, 0.3333, 0.1714], ["C", 1.0, 0.5, 0.1855], ["C", 0.1667, 0.8333, 0.1855], ["C", 0.0, 0.0, 0.1855], ["C", 0.1667, 0.3333, 0.1855], ["C", 0.3333, 0.6667, 0.1855], ["C", 0.3333, 0.1667, 0.1855], ["C", 0.5, 0.5, 0.1855], ["C", 0.6667, 0.8333, 0.1855], ["C", 0.5, 1.0, 0.1855], ["C", 0.6667, 0.3333, 0.1855], ["C", 0.8333, 0.6667, 0.1855], ["C", 0.8333, 0.1667, 0.1855], ["Si", 1.0, 0.5, 0.2285], ["Si", 0.1667, 0.8333, 0.2285], ["Si", 0.0, 0.0, 0.2285], ["Si", 0.1667, 0.3333, 0.2285], ["Si", 0.3333, 0.6667, 0.2285], ["Si", 0.3333, 0.1667, 0.2285], ["Si", 0.5, 0.5, 0.2285], ["Si", 0.6667, 0.8333, 0.2285], ["Si", 0.5, 1.0, 0.2285], ["Si", 0.6667, 0.3333, 0.2285], ["Si", 0.8333, 0.6667, 0.2285], ["Si", 0.8333, 0.1667, 0.2285], ["C", 0.1667, 0.6667, 0.2428], ["C", 0.3333, 0.0, 0.2428], ["C", 0.1667, 0.1667, 0.2428], ["C", 0.3333, 0.5, 0.2428], ["C", 0.5, 0.8333, 0.2428], ["C", 0.5, 0.3333, 0.2428], ["C", 0.6667, 0.6667, 0.2428], ["C", 0.8333, 0.0, 0.2428], ["C", 0.6667, 0.1667, 0.2428], ["C", 0.8333, 0.5, 0.2428], ["C", 0.0, 0.8333, 0.2428], ["C", 0.0, 0.3333, 0.2428], ["H", 0.1667, 0.6667, 0.267], ["H", 0.3333, 0.0, 0.267], ["H", 0.1667, 0.1667, 0.267], ["H", 0.3333, 0.5, 0.267], ["H", 0.5, 0.8333, 0.267], ["H", 0.5, 0.3333, 0.267], ["H", 0.6667, 0.6667, 0.267], ["H", 0.8333, 0.0, 0.267], ["H", 0.6667, 0.1667, 0.267], ["H", 0.8333, 0.5, 0.267], ["H", 0.0, 0.8333, 0.267], ["H", 0.0, 0.3333, 0.267], ["O", 0.0041, 0.494, 0.6574], ["O", 0.0877, 0.9398, 0.7376], ["O", 0.6131, 0.9765, 0.9172], ["Zr", 0.1995, 0.7805, 0.8792], ["Zr", 0.5983, 0.688, 0.6937], ["Zr", 0.9691, 0.9682, 0.7057], ["O", 0.5165, 0.9461, 0.7856], ["O", 0.4576, 0.3952, 0.8164], ["O", 0.956, 0.0277, 0.9093], ["O", 0.0039, 0.9884, 0.8506], ["O", 0.3432, 0.9755, 0.9149], ["O", 0.6905, 0.5155, 0.7075], ["O", 0.0506, 0.5947, 0.8593], ["O", 0.7037, 0.2347, 0.8936], ["O", 0.8552, 0.385, 0.7092], ["O", 0.9088, 0.7209, 0.8182], ["Zr", 0.4077, 0.8029, 0.7557], ["Zr", 0.0524, 0.1671, 0.875], ["O", 0.9969, 0.4977, 0.9637], ["O", 0.346, 0.6746, 0.9636], ["O", 0.4841, 0.7824, 0.7132], ["Zr", 0.3968, 0.2791, 0.8644], ["O", 0.8336, 0.6611, 0.9631], ["Zr", 0.4404, 0.2862, 0.773], ["O", 0.6379, 0.7325, 0.9034], ["Ge", 0.7813, 0.0853, 0.8237], ["Zr", 0.8672, 0.5435, 0.6799], ["O", 0.2735, 0.3404, 0.7687], ["Zr", 0.3494, 0.8256, 0.6819], ["O", 0.0632, 0.8181, 0.9063], ["Zr", 0.9949, 0.3149, 0.6913], ["O", 0.3554, 0.1903, 0.6603], ["O", 0.1748, 0.6343, 0.9193], ["O", 0.1659, 0.3593, 0.9598], ["Zr", 0.2834, 0.4567, 0.8127], ["O", 0.7736, 0.8135, 0.7159], ["Zr", 0.9766, 0.6406, 0.937], ["O", 0.4092, 0.1176, 0.8495], ["O", 0.2249, 0.1582, 0.8953], ["Zr", 0.6778, 0.5353, 0.8252], ["O", 0.8496, 0.9897, 0.8025], ["O", 0.6673, 0.3557, 0.6595], ["Ge", 0.1827, 0.4683, 0.9273], ["O", 0.9784, 0.6429, 0.7692], ["O", 0.5136, 0.5107, 0.6592], ["Zr", 0.8079, 0.4881, 0.7453], ["Ge", 0.7444, 0.2687, 0.8023], ["O", 0.0065, 0.9923, 0.6606], ["O", 0.2304, 0.8047, 0.7787], ["Zr", 0.4096, 0.8352, 0.9322], ["O", 0.4312, 0.4826, 0.7151], ["O", 0.6572, 0.3107, 0.9616], ["O", 0.4934, 0.9944, 0.659], ["O", 0.8316, 0.3416, 0.7689], ["Zr", 0.0715, 0.6492, 0.8123], ["O", 0.2278, 0.8315, 0.8353], ["O", 0.561, 0.2109, 0.7973], ["O", 0.3712, 0.6082, 0.7683], ["O", 0.3886, 0.7829, 0.8854], ["O", 0.8267, 0.1417, 0.9626], ["O", 0.1511, 0.3354, 0.66], ["O", 0.9824, 0.1512, 0.7149], ["O", 0.844, 0.1817, 0.6596], ["Zr", 0.3833, 0.0043, 0.8097], ["Zr", 0.8867, 0.3856, 0.8767], ["O", 0.2702, 0.8277, 0.724], ["O", 0.1543, 0.8301, 0.9627], ["O", 0.2926, 0.0917, 0.7871], ["Ge", 0.2946, 0.4661, 0.7399], ["O", 0.5132, 0.5032, 0.9625], ["O", 0.6395, 0.9629, 0.8465], ["O", 0.3353, 0.665, 0.6577], ["Ge", 0.1056, 0.7889, 0.7441], ["Zr", 0.7835, 0.9738, 0.9352], ["O", 0.9079, 0.2092, 0.8514], ["O", 0.7977, 0.4154, 0.8306], ["O", 0.4938, 0.3094, 0.9094], ["O", 0.1561, 0.4679, 0.721], ["O", 0.1196, 0.4946, 0.8072], ["Zr", 0.5421, 0.5218, 0.9183], ["O", 0.8286, 0.6827, 0.6567], ["O", 0.6616, 0.8229, 0.965], ["O", 0.9769, 0.6719, 0.7147], ["Zr", 0.5597, 0.1747, 0.9263], ["O", 0.6521, 0.8201, 0.6583], ["O", 0.9949, 0.989, 0.9629], ["Zr", 0.1556, 0.013, 0.9304], ["O", 0.3139, 0.1449, 0.9613], ["O", 0.1798, 0.8212, 0.659], ["Ge", 0.8805, 0.8688, 0.8253], ["O", 0.4928, 0.0015, 0.9643], ["O", 0.4067, 0.6278, 0.8358], ["Zr", 0.4971, 0.341, 0.6901], ["O", 0.8565, 0.514, 0.9047], ["O", 0.3467, 0.4952, 0.9103], ["O", 0.6989, 0.7377, 0.8355], ["O", 0.6623, 0.4824, 0.7773], ["O", 0.2247, 0.31, 0.8478], ["Zr", 0.5521, 0.7679, 0.8646], ["O", 0.5847, 0.4863, 0.867], ["O", 0.4769, 0.2488, 0.7301], ["O", 0.0439, 0.3499, 0.9011]]}, "definitions": "The barrier for holes is the channel's valence edge less the insulator's, and that for electrons is the insulator's conduction edge less the channel's. By our own rule, the glass's valence edge passes over one filled level for every 20 anions, which in oxides usually puts it 0.2 to 0.7 eV under the highest, and with nitrogen can put it further. Its conduction edge passes over up to as many empty levels that are spread over fewer than ten atoms.", "run_times": ["r²SCAN and HSE06 on the channel's crystal (8 atoms): 8 s on 16 vCPUs (Intel Xeon).", "melt, quench and vibrations of the glass with PET-MAD, 6 runs (105 atoms): 1,757 to 3,074 s each on 4 vCPUs (AMD EPYC).", "r²SCAN relaxation of the glass in the DFT code, 6 runs (105 atoms): 167 to 438 s each on 16 vCPUs (AMD EPYC, Intel Xeon).", "levels of the glass in the DFT code, once with HSE06 and twice with dielectric-dependent PBE0, 6 runs (105 atoms): 314 to 462 s each on 16 vCPUs (AMD EPYC, Intel Xeon).", "melt and quench of the insulator on the channel with PET-MAD, 10 runs (270 atoms): 740 to 2,400 s each on 16 vCPUs (AMD EPYC, Intel Xeon).", "r²SCAN relaxation of the stack in the DFT code, 10 runs (366 atoms): 215 to 810 s each on 16 vCPUs (AMD EPYC, Intel Xeon)."]}